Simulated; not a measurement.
{"formula": "PdAg5Au2", "space_group": "Cm", "property": "relaxed structure and formation energy", "method": {"name": "r²SCAN", "program": "dft", "known_error": "On alloys and other crystals with few anions or none in our tests, it missed measured formation enthalpies by 0.05 eV per atom and volumes by 1.5% on average. Its competing phases and elements may have used any of our builds. Put on one zero, their energies agreed within 0.13 meV per atom in nine of ten, but about one magnetic run in fifty ended in another state."}, "notes": ["A learned potential took the relaxation's first steps, and DFT finished it. No distortion of lower symmetry was looked for, except any that an order of spins or orbitals brings, so the crystal may be unstable against one.", "The values with spin–orbit coupling rest on a further run, with no atom moved. All the others leave it out.", "The hull is built from a list of measured and predicted phases of these elements, in the same method. Most of those were relaxed by a learned potential and then loosely by DFT, which in a few left the potential's cell as it was.", "In our tests the cohesive energies of 22 transition metals missed by 0.4 eV per atom on average, and a compound carries its elements' errors in proportion.", "The states at the Fermi level are averaged over about 0.1 eV.", "A label such as Ag1 counts that element's sites, in the structure's order.", "The formation energy is relative to fcc Pd (ferromagnetic in r²SCAN, unlike the real metal; the moments lower that metal by about 10 meV per Pd atom), fcc Ag and fcc Au."], "values": {"formation_energy_eV_per_atom": -0.079, "energy_above_hull_meV_per_atom": 11, "cohesive_energy_eV_per_atom": 3.24, "band_gap_eV": 0.0, "states_at_fermi_level_per_eV_per_atom": 0.25, "unenhanced_sommerfeld_coefficient_mJ_per_K2_per_mol_of_atoms": 0.58, "density_g_per_cm3": 12.68, "volume_Å3_per_atom": 17.02, "magnetic_order": "none", "formation_energy_with_spin_orbit_eV_per_atom": -0.078, "band_gap_with_spin_orbit_eV": 0.0, "states_at_fermi_level_with_spin_orbit_per_eV_per_atom": 0.25, "dimensions_of_bonding": 3, "is_polar": true, "nearest_neighbours_Å": {"Ag–Ag": 2.84, "Pd–Ag": 2.86, "Ag–Au": 2.87, "Pd–Au": 2.87}, "neighbours": {"Pd": "9 Ag at 2.86 to 2.91 Å and 3 Au at 2.87 Å [anticuboctahedron]", "Ag1": "8 Ag at 2.86 to 2.93 Å, 3 Au (2 at 2.87 and 1 at 2.90 Å) and 1 Pd at 2.89 Å [anticuboctahedron]", "Ag2": "6 Ag at 2.84 to 2.93 Å, 2 Pd at 2.86 and 2.87 Å and 4 Au (2 at 2.88, 1 at 2.89 and 1 at 2.92 Å) [anticuboctahedron]", "Ag3": "6 Ag at 2.86 to 2.90 Å, 4 Au (1 at 2.87, 1 at 2.88 and 2 at 2.90 Å) and 2 Pd at 2.90 and 2.91 Å [anticuboctahedron]", "Au1": "2 Pd at 2.87 Å, 9 Ag (4 at 2.88 and 5 at 2.90 Å) and 1 Au at 2.91 Å [anticuboctahedron]", "Au2": "10 Ag at 2.87 to 2.92 Å, 1 Pd at 2.87 Å and 1 Au at 2.91 Å [anticuboctahedron]"}, "lowest_mixture_of_other_formulas": [{"formula": "Ag3Au", "space_group": "Pm-3m", "share_of_atoms": 0.5, "formation_energy_eV_per_atom": -0.059, "structure_is_from": "the Materials Project"}, {"formula": "PdAg2Au", "space_group": "P4/mmm", "share_of_atoms": 0.5, "formation_energy_eV_per_atom": -0.116, "structure_is_from": "Alexandria"}], "energy_above_that_mixture_meV_per_atom": 8}, "structure": {"cell": {"a": 9.528, "b": 5.748, "c": 4.973, "beta": 90.04}, "sites": [["Pd", "2a", 0, 0, 0], ["Ag", "2a", 0.2499, 0, 0.6695], ["Ag", "4b", 0.0015, 0.2475, 0.4991], ["Ag", "4b", 0.2509, 0.2488, 0.1663], ["Au", "2a", 0.5012, 0, 0.9993], ["Au", "2a", 0.7531, 0, 0.6679]], "relaxed_in": "r²SCAN", "before_relaxation": {"source": "a calculated one from the Alexandria database", "space_group": "Cm", "cell": {"a": 9.597, "b": 5.777, "c": 5.079, "beta": 90.08}, "sites": [["Pd", "2a", 0, 0, 0], ["Ag", "2a", 0.2506, 0, 0.6731], ["Ag", "4b", 0.0018, 0.2472, 0.4987], ["Ag", "4b", 0.251, 0.249, 0.1692], ["Au", "2a", 0.5017, 0, 0.9989], ["Au", "2a", 0.753, 0, 0.671]]}}, "notes_on_the_results": {"notes": ["The crystal lies 11 meV per atom above another structure of this formula, one from Alexandria in space group Pbam. That structure has a formation energy of −0.090 eV per atom and 16.9 Å³ per atom, and is listed with 16 atoms in its primitive cell. On its own mesh of k-points, that structure's gap is zero in r²SCAN.", "No lower state came from starting with parallel or opposed spins."]}, "run_times": {"relaxation_and_ground_state": ["The learned potential PET-MAD, first guess at the structure, which DFT may not use (8 atoms): 9 s on 4 vCPUs (AMD EPYC).", "r²SCAN single point, 7 runs (8 atoms): from 16 s (64 k-points, spin-polarised) to 41 s (240 k-points, spin-polarised, light settings) on 4 vCPUs, summing to 3.3 min.", "r²SCAN single point, 6 runs: from 16 s (8 atoms, 672 k-points) to 34 s (16 atoms, 120 k-points, spin-polarised, light settings) on 16 vCPUs, summing to 2.6 min.", "r²SCAN relaxation, 2 runs (8 atoms): 13 s (288 k-points, 5 steps) and 28 s (672 k-points, 4 steps) on 16 vCPUs (AMD EPYC).", "r²SCAN single point with band energies (8 atoms, 320 k-points, bands at 456 k-points): 25 s on 16 vCPUs (Intel Xeon).", "r²SCAN single point with density of states (8 atoms, 126 k-points, 1,008-point k-mesh for the density of states): 19 s on 16 vCPUs (AMD EPYC).", "r²SCAN+SOC single point with density of states (8 atoms, 126 k-points, 1,008-point k-mesh for the density of states): 77 s on 16 vCPUs (Intel Xeon).", "Together these used 98 vCPU-minutes."]}}